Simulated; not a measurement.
{"formula": "Ag3TeF7", "space_group": "Cmc2_1", "property": "band gap under pressure", "method": {"name": "r²SCAN, from cells of slightly less and more volume with the shape and atoms relaxed, at 0 K", "program": "dft", "known_error": "In our tests of r²SCAN on nine mostly stiff crystals without moments, the gap's dE/d ln V was on average 1.0 eV from the measured one and its dE/dP 7 meV per GPa, though a soft crystal's error per GPa can be many times that."}, "notes": ["The slopes leave out spin–orbit coupling, which can change them.", "The remaining notes are on the crystal's structure and ground state.", "r²SCAN puts Cu's and Ag's filled d levels too high, so such a compound's gap is typically 1 to 2 eV too narrow, and can close."], "caution": "Some of these results are doubtful; see the notes after them.", "structure": {"cell": {"a": 7.532, "b": 10.508, "c": 9.1}, "sites": [["Ag", "4a", 0, 0.0319, 0], ["Ag", "8b", 0.2357, 0.2071, 0.2916], ["Te", "4a", 0, 0.4667, 0.0008], ["F", "4a", 0, 0.0818, 0.2601], ["F", "4a", 0, 0.2303, 0.8741], ["F", "4a", 0, 0.4489, 0.6862], ["F", "8b", 0.1817, 0.3974, 0.4641], ["F", "8b", 0.1952, 0.3739, 0.1042]], "relaxed_in": "r²SCAN", "starting_structure": "a calculated one from the Alexandria database"}, "values": {"gap_slope_with_pressure_meV_per_GPa": -69.2, "gap_slope_with_log_volume_eV": 1.73, "least_direct_gap_slope_with_log_volume_eV": null, "hydrostatic_bulk_modulus_GPa": 25.0}, "ground_state": {"method": "r²SCAN", "program": "dft", "energy_above_hull_meV_per_atom": 61, "band_gap_eV": 2.47, "band_gap_with_spin_orbit_eV": 2.4, "magnetic_order": "none"}, "notes_on_the_results": {"notes": ["With 2% less and more volume (steps of 0.02 in ln V), and the shape and atoms relaxed, the pressure changes by +0.51 and −0.49 GPa, which is a bulk modulus of 25.0 GPa. Each 1% of volume changes a by 0.29%, b by 0.63% and c by 0.08%.", "The r²SCAN gap changes by −38 meV when squeezed and by +31 meV when stretched, so dE/d ln V is 1.73 eV and dE/dP is −69.2 meV per GPa.", "The least direct gap changes by −60 meV when squeezed and by +38 meV when stretched. Those make no single slope. The squeezed side alone gives a dE/d ln V of 3.00 eV and the stretched side 1.88, and neither counts as a result.", "A small strain leads to a lower energy, so the structure may be unstable, and these results are for it with its symmetry kept."]}, "run_times": {"this_property": ["r²SCAN relaxation in a fixed cell, 8 runs (22 atoms, 100 k-points): from 20 s (1 step) to 57 s (8 steps) on 16 vCPUs (AMD EPYC), summing to 5.5 min.", "r²SCAN single point with band energies, 3 runs (22 atoms, 32 k-points): from 10 s (bands at 25 k-points) to 16 s (bands at 38 k-points) on 16 vCPUs (AMD EPYC), summing to 40 s.", "Together these used 98 vCPU-minutes."]}}